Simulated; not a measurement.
{"formula": "BaSr2OsO6(O2)", "space_group": "P2/m", "property": "orbital make-up of the electronic states", "method": {"name": "r²SCAN, with Löwdin's projections of the states", "program": "our DFT code", "known_error": "In our tests on 61 crystals, our DFT code and VASP agreed within 0.05 eV on a centre and 1 point on a share nine times in ten, but another choice of orbitals often changes a share by 10 to 60% of itself, and typically moves a centre by 0.1 eV, or by 0.3 for an early metal's d and 0.7 for a metal's p."}, "notes": ["Our DFT code projects the states on free atoms' orbitals, made orthogonal by Löwdin's method, and our own script averages over energy, so counts and shares are approximate.", "A shell's centre is the mean energy of the middle 80% of its filled states, over all its element's atoms, and its marks are the means around their 10% and 90% points. Its count includes its share of the bonds, so a formally empty shell has one too.", "What a shell has below the lowest energy that is counted, as in the 2s bands of N, O and F, is left out, so its count can be short.", "Energies are from the valence-band top, and states are counted down to −12 eV, or −17 for Ba 5p. A shell may have gaps between its marks, so its centre is a mean and needn't be a level. Weight in a distant band can pull a mark far out, and the centre too.", "The shares of the highest filled and the lowest empty state are means over any states that are degenerate with them. Those within 0.3 eV can differ, since a flatter band nearby can outweigh that state.", "The rest of the states lies in shells that aren't named, such as most elements' outer s, or in no orbital, as between the atoms. Most metals' empty p shells aren't projected on, so their neighbours' counts and shares take in part of that weight.", "The empty d shells of Ba and Sr are projected on for the shares, and not for the counts.", "The d shells of Ba and Sr are wide enough to take in part of the neighbours' states, so their weight in the filled states can be too high.", "These states are calculated without spin–orbit coupling, which would split Ba 5p and Os 5d."], "caution": "The crystal's structure or ground state is in some doubt; see the notes after the results.", "values": {"filled_shells": {"Ba 5p": {"electrons_per_atom": 5.9, "centre_eV": -11.32, "lower_mark_eV": -11.5, "upper_mark_eV": -10.3}, "Os 5d": {"electrons_per_atom": 4.6, "centre_eV": -6.45, "lower_mark_eV": -6.8, "upper_mark_eV": -5.5}, "O 2p": {"electrons_per_atom": 4.8, "centre_eV": -3.03, "lower_mark_eV": -6.2, "upper_mark_eV": -0.8}}, "shares_within_0.3_eV_of_the_valence_band_top_percent": {"O 2p": 90, "Sr 4d": 5, "Os 5d": 1, "Ba 5d": 1, "the rest": 3}, "shares_within_0.3_eV_of_the_conduction_band_bottom_percent": {"O 2p": 45, "Os 5d": 45, "Sr 4d": 4, "Ba 5d": 2, "the rest": 3}, "shares_of_the_highest_filled_state_percent": {"O 2p": 95, "Sr 4d": 2, "the rest": 4}, "shares_of_the_lowest_empty_state_percent": {"Os 5d": 49, "O 2p": 39, "Sr 4d": 6, "Ba 5d": 4, "the rest": 2}}, "structure": {"cell": {"a": 4.464, "b": 5.429, "c": 7.19, "beta": 107.96}, "sites": [["Ba", "1a", 0, 0, 0], ["Sr", "2n", 0.3275, 0.5, 0.7082], ["Os", "1g", 0.5, 0, 0.5], ["O", "2m", 0.3917, 0, 0.733], ["O", "2n", 0.167, 0.5, 0.0079], ["O", "4o", 0.2093, 0.242, 0.392]], "relaxed_in": "r²SCAN", "starting_structure": "a calculated one from the Alexandria database"}, "ground_state": {"method": "r²SCAN", "program": "our DFT code", "energy_above_hull_meV_per_atom": 9, "magnetic_order": "none"}, "notes_on_the_results": {"notes": ["The highest energy at which Ba 5p holds most of the states is −10.98 eV, and the next band begins 3.95 eV above that.", "The remaining notes are on the crystal's structure and ground state.", "In r²SCAN, a gap as narrow as this crystal's is often half the real one, or less."]}, "run_times": {"this_property": ["Our DFT code, r²SCAN single point with density of states, 2 runs (12 atoms, 210 k-points, 1,040-point k-mesh for the density of states): 23 to 35 s each on 16 vCPUs.", "Of these, the runs added for the analysis of the shells (methods run: r²SCAN) used 9.3 vCPU-minutes.", "Of these, the runs added for the analysis of the band edges (methods run: r²SCAN) used 6.1 vCPU-minutes.", "A calculation may also rest on runs that weren't added for it."]}}